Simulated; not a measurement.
{"material": "amorphous Si₄₄La₃₇Ti₁₀Al₉ oxide", "family": "silicate, aluminate and oxynitride glasses", "design": {"Al": 9, "Mg": 0, "Sr": 0, "La": 37, "Y": 0, "Sc": 0, "Ta": 0, "Ti": 10, "nitrogen": 0}, "nominal_atomic_percent": {"Si": 15.88, "La": 13.36, "Ti": 3.61, "Al": 3.25, "O": 63.9}, "method": "A learned potential (a NEP fitted to r²SCAN) cooled 16 melts of about 399 atoms from 3600 K at 7 K/ps in LAMMPS. Anions were kept from pairing in the melts, and any percentage of N in the name is of the anions. The densities and neighbours are the potential's, at 300 K, over the 16 that stayed amorphous. The mean coordination counts the anions around a cation, which lie within 2.4 Å of Al, 3.2 Å of La, 2.1 Å of Si and 2.55 Å of Ti. The neighbours are counted in the same way. The rest are means over small cells, which the potential quenched faster. r²SCAN in the DFT code relaxed the atoms without spin, in a cell whose volume the potential had set, and HSE06 was run on the result. A gap lies between a cell's highest filled and lowest empty levels at Γ, so tail and defect states count. The formation energy is from the elements' crystals and O₂ and N₂ molecules, with no correction. The quench is many orders of magnitude faster than any real melt's, and the glass has no hydrogen or pores, so a deposited film may be denser or lighter. This composition may crystallise or unmix when it is really melted.", "check_against_measurements": {"summary": "This method's density was compared with 56 measurements on bulk silicate, aluminate and oxynitride glasses, of which 23 were new after the potential's last refit. It was 4% low on average and 11% low at worst, in the only glass with Ta, and a change between two glasses was off by 3.7% (root mean square). Only one glass had Ti, and every one with nitrogen also had Mg, Sr, Sc, Y or La. The number density is the same quantity over the known mean mass, so it has the same errors. No deposited film was compared, and nor was any gap, formation energy or coordination number.", "properties": {"density": {"bar": "met", "least_change_taken_as_resolved": "8%"}, "number density": {"bar": "met", "least_change_taken_as_resolved": "8%"}}}, "density_g_per_cm3": {"mean": 4.109, "standard_error": 0.011}, "atoms_per_nm3": {"mean": 69.066, "standard_error": 0.165}, "mean_coordination": {"mean": 5.35, "standard_error": 0.017}, "formation_energy_ev_per_atom": {"mean": -3.292, "standard_error": 0.007}, "r2scan_gap_ev": {"mean": 3.648, "standard_error": 0.131}, "hse06_gap_ev": {"mean": 4.966, "standard_error": 0.127}, "each_glass_density_g_per_cm3": [4.05, 4.049, 4.15, 4.06, 4.147, 4.135, 4.106, 4.155, 4.097, 4.167, 4.168, 4.094, 4.091, 4.047, 4.092, 4.142], "neighbours": {"Al": {"O": {"number": 4.174, "distance_angstrom": 1.785}}, "La": {"O": {"number": 7.308, "distance_angstrom": 2.576}}, "Si": {"O": {"number": 4.0, "distance_angstrom": 1.635}}, "Ti": {"O": {"number": 5.113, "distance_angstrom": 1.947}}}, "small_cells": {"asked": 6, "relaxed": 6, "with_hse06": 6, "whose_relaxation_ended_early": 0, "with_crystalline_order": 0}, "run_times": ["a learned potential's quench at 7 K/ps in LAMMPS, 4 melts to a run, 4 runs (396 to 399 atoms): 2,480 to 4,207 s each on 4 vCPUs (AMD EPYC, Intel Xeon).", "a learned potential's quench of 6 small cells in LAMMPS (83 atoms): 191 s on 4 vCPUs (AMD EPYC).", "r²SCAN relaxation, 6 runs (78 to 83 atoms): 35 to 73 s each on 16 vCPUs (AMD EPYC).", "r²SCAN single point, 6 runs (78 to 83 atoms): 7 to 13 s each on 16 vCPUs (AMD EPYC, Intel Xeon).", "HSE06 single point, 6 runs (78 to 83 atoms): 22 to 25 s each on 16 vCPUs (AMD EPYC)."]}